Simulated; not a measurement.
{"formula": "SrIn2SnO6", "space_group": "R-3", "property": "large polarons", "method": {"name": "r²SCAN, by Fröhlich's model and Feynman's solution of it, from the band masses, the Born charges and the vibrations at Γ", "program": "dft", "known_error": "In our tests on six simple semiconductors and halides, the electrons' coupling lay within 20% of the value that follows from measurements in five (listed by Devreese, arXiv:cond-mat/0004497) and was half of it in CuCl (whose measured phonon we took from memory), and holes, edges of d or f bands and compounds of Pb, Bi or Po weren't tested."}, "notes": ["Spin–orbit coupling is left out. Where an edge is made of the levels of In or Sn, other than s levels, it can change that carrier's mass severalfold, and the other values change with the mass.", "Masses are in electron masses, at the polar phonons' energy from each band edge, and α is the Fröhlich coupling. The model leaves out short-range forces, which can trap a carrier whatever its α.", "Here k is in the reciprocal vectors of the cell that is given.", "The remaining notes are on the crystal's structure and ground state.", "The gap in r²SCAN is typically 20 to 30% too narrow, by our tests."], "caution": "Some of these results are doubtful; see the notes after them.", "structure": {"cell": {"a": 5.532, "c": 17.629}, "sites": [["Sr", "3a", 0, 0, 0], ["In", "6c", 0, 0, 0.1859], ["Sn", "3b", 0, 0, 0.5], ["O", "18f", 0.0019, 0.3608, 0.7713]], "relaxed_in": "r²SCAN", "starting_structure": "a calculated one from the Open Quantum Materials Database"}, "values": {"electron_frohlich_coupling": 1.65, "electron_polaron_binding_meV": 101, "electron_polaron_mass_m_e": 0.47, "hole_frohlich_coupling": null, "hole_polaron_binding_meV": null, "hole_polaron_mass_m_e": null, "mean_longitudinal_polar_phonon_meV": 60}, "ground_state": {"method": "r²SCAN", "program": "dft", "energy_above_hull_meV_per_atom": 68, "magnetic_order": "none"}, "notes_on_the_results": {"notes": ["ε∞ is 3.42 and ε₀ is 9.07, and 1/ε∞ − 1/ε₀, as a mean over directions, is 0.182. The longitudinal polar modes that screen most lie between 29 and 74 meV.", "Electrons, at Γ: the conductivity mass is 0.34, and α uses ⟨√m⟩² = 0.35. Summed over the polar modes, α is 1.65, and with a mean phonon of 60 meV the length √(ħ/2mω) is 13.6 Å. The polaron is bound by 101 meV, and its mass is 0.47.", "Holes, at the zone-boundary point k = (0, 0, 1.5): the conductivity mass is 3.8, and α uses ⟨√m⟩² = 6.9, over 2 bands. Summed over the polar modes, α is 7.48, and with a mean phonon of 59 meV the length √(ħ/2mω) is 3.1 Å. The polaron is bound by 523 meV, and its mass is 51. The bands' mixing, which is left out, would make the polaron heavier. By direction and band, the masses run from about 1.1 to 97 or more, so one mass stands for them only roughly. The polaron's binding and mass are unsure, since so strongly coupled a carrier may well trap itself and hop, which a large polaron's model doesn't describe. None of these numbers for the holes counts as a value, since in r²SCAN another valley at a point near k = (0.23, −0.12, 0.8), or a flat stretch of the band, lies within 0.05 eV of their edge, and the model leaves that out."]}, "run_times": {"this_property": ["r²SCAN DFPT Γ-point phonons, permittivity and Born charges with their ground state (10 atoms, 100 k-points, further k-points of its own for the field's response): 23 s on 16 vCPUs (AMD EPYC).", "r²SCAN single point with band energies, 4 runs (10 atoms, 4×4×4 k-mesh): from 7 s (bands at 19 k-points) to 15 s (bands at 77 k-points) on 4 vCPUs (AMD EPYC), summing to 45 s.", "Together these used 9.1 vCPU-minutes."]}}